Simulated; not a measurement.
{"formula": "MgTiRhZn", "space_group": "P4mm", "property": "plasma frequency and Fermi velocity", "method": {"name": "r²SCAN", "program": "The DFT code and BoltzTraP2 26.3.1", "known_error": "In our tests on 28 metals, its plasma frequencies missed the measured ones by 13% in the median and were mostly too high, most of all in the magnets Fe and FeSn, at 1.7 and 2.6 times the measured."}, "notes": ["BoltzTraP2 interpolated the bands from 288 irreducible k-points. The sums over the Fermi surface are at 300 K, without spin–orbit coupling. The plasma frequency is Drude's, unscreened. All electrons are taken to have one mean free path λ, which isn't calculated. Correlations that make electrons heavier are left out."], "structure": {"cell": {"a": 3.119, "c": 6.469}, "sites": [["Mg", "1a", 0, 0, 0], ["Ti", "1a", 0, 0, 0.4773], ["Rh", "1b", 0.5, 0.5, 0.2772], ["Zn", "1b", 0.5, 0.5, 0.7265]], "relaxed_in": "r²SCAN", "starting_structure": "a calculated one from the Alexandria database"}, "values": {"plasma_frequency_eV": 3.44, "rms_fermi_velocity_1e5_m_per_s": 3.69, "resistivity_times_mean_free_path_1e-16_ohm_m2": 17.4, "lowest_plasma_frequency_eV": 2.99, "highest_plasma_frequency_eV": 4.2, "resistivity_times_mean_free_path_along_best_axis_1e-16_ohm_m2": 15.1, "resistivity_times_mean_free_path_along_worst_axis_1e-16_ohm_m2": 18.8}, "ground_state": {"method": "r²SCAN", "program": "dft", "energy_above_hull_meV_per_atom": 26, "magnetic_order": "none"}, "notes_on_the_results": {"notes": ["The plasma frequency is 2.99 eV in the ab plane and 4.20 along c, with a root mean square of 3.44. On their own k-mesh, these sums have 0.52 states per eV and atom at the Fermi level.", "The resistivity times λ is 18.8 × 10⁻¹⁶ Ω m² in the ab plane and 15.1 along c, with a harmonic mean of 17.4."]}, "run_times": {"this_property": ["r²SCAN single point with band energies, 3 runs (4 atoms, 648 k-points): from 7 s (bands at 126 k-points) to 14 s (bands at 320 k-points) on 4 vCPUs (AMD EPYC), summing to 32 s.", "BoltzTraP2, band interpolation and Boltzmann transport, 2 runs (4 atoms, 3 bands): 6 s (126 irreducible k-points) and 6 s (288 irreducible k-points) on 4 vCPUs (Intel Xeon).", "Together these used 2.9 vCPU-minutes."]}}